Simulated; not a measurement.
{"formula": "Ta3Fe5B2", "space_group": "P4/mbm", "property": "Bader charges", "method": {"name": "r²SCAN, with Bader's analysis of the density", "program": "our DFT code", "known_error": "In our tests on over 100 crystals, our DFT code's and VASP's mean charges of an element differed by 0.01 e in the median, and by about 0.3 e at most, in perchlorates, where our DFT code's match a calculation with all the electrons."}, "notes": ["Sites are numbered by element in the order of the structure's list, and are given only where an element's atoms differ by 0.05 e or more.", "A Bader charge is not an oxidation state: in a salt it's usually smaller, and in an alloy it also counts how the atoms share the space.", "Our own script averages the atoms' charges, and gives any maximum of the density on a bond between two like atoms of a non-metal or metalloid to those atoms.", "Electrons between the atoms, as in an electride, count as an atom's unless the density has a maximum there.", "The values leave out spin–orbit coupling.", "The remaining notes are on the crystal's structure and ground state.", "r²SCAN puts the magnetic metals Cr, Fe and Co too low in energy beside many of their compounds, so one that has been made can seem unstable, most of all where that element is among its competing phases.", "r²SCAN can give a metal moments that are too large, or that the real one lacks, and can choose the wrong order."], "caution": "The crystal's structure or ground state is in some doubt; see the notes after the results.", "structure": {"cell": {"a": 8.687, "c": 3.005}, "sites": [["Ta", "2a", 0, 0, 0], ["Ta", "4g", 0.1753, 0.6753, 0], ["Fe", "2c", 0, 0.5, 0.5], ["Fe", "8j", 0.0697, 0.222, 0.5], ["B", "4g", 0.3814, 0.8814, 0]], "relaxed_in": "r²SCAN", "starting_structure": "a calculated one from the Alexandria database"}, "values": {"mean_charges_e": {"Ta": 1.2, "Fe": -0.42, "B": -0.75}, "charges_of_unlike_sites_e": {"Ta1": 0.94, "Ta2": 1.32, "Fe1": -0.23, "Fe2": -0.46}, "mean_basin_volumes_Å3": {"Ta": 13.1, "Fe": 11.5, "B": 8.3}}, "ground_state": {"method": "r²SCAN", "program": "our DFT code", "energy_above_hull_meV_per_atom": 120, "magnetic_order": "ferrimagnetic", "kind_of_order_is_decided_in_this_method": false}, "notes_on_the_results": {"notes": ["The remaining notes are on the crystal's structure and ground state.", "The magnetic order is undecided, since the lowest states are too close to rank with confidence."]}, "run_times": {"this_property": ["Our DFT code, r²SCAN single point with Bader charges (20 atoms, 400 k-points, spin-polarised): 3.3 min on 16 vCPUs (Intel Xeon)."]}}